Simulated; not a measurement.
{"conductor": "Al3Sc (L12)", "grain_boundary": "asymmetric 52.2° boundary (3 -4 0)/(2 -11 10) (Σ75)", "series": ["Asymmetric high-angle grain boundaries in Al3Sc (L12)", "The asymmetric 52.2° boundary (3 -4 0)/(2 -11 10) (Σ75) in cubic conductors"], "method_of_the_energies": "Plane-wave PAW DFT in our DFT code, at 0 K, without vibrations or spin–orbit coupling. The periodic cell has 480 atoms, and two boundaries about 17 Å apart, which an inversion makes alike. r²SCAN relaxed its atoms (to 0.015 eV/Å, on a coarser mesh, and without the program's test for saddles) and its third vector. The energies are single points on a mesh of 8 k-points in the whole zone, in a single layer along the normal, with a Gaussian smearing of 0.15 eV extrapolated to none, and with the search for lower electronic states on. Those in PBEsol and RPBE are on r²SCAN's structures, scaled evenly to each method's own bulk volume. The plane waves fade out smoothly around 450 eV in r²SCAN, 450 eV in PBEsol and 450 eV in RPBE. The boundary's energy is the excess over the perfect crystal, on the same k-points in the plane, so that much of their error cancels.", "method_of_the_resistance": "Landauer transmission at zero bias between two semi-infinite perfect crystals, from plane-wave PAW DFT in our DFT code, in r²SCAN, PBEsol and LAK (the meta-GGA of Lebeda, Aschebrock and Kümmel), all on one structure. The junction's potential comes from a slab of 686 atoms, with about 15 Å or more of each crystal, k-points that span 38 Å or more, a Gaussian smearing of 0.1 eV and no search for lower electronic states. Each crystal's potential comes from a bulk run of its own. The plane waves fade out smoothly around 330 eV in r²SCAN, 300 eV in PBEsol and 570 eV in LAK. The conductance per area, G, is averaged over the electrons' energies at 300 K, with the atoms at rest, and is summed over 26 inequivalent k-points in r²SCAN, on a fixed mesh of 8×6. With G₁ and G₂ the perfect crystals' ballistic conductances, the specific resistance is 1/G − (1/G₁ + 1/G₂)/2, a formula that takes the arriving electrons' directions to be randomised. 1 fΩ m² is 10⁻¹⁵ Ω m². The junction is one boundary of the periodic cell, cut midway to the next on each side, and not relaxed again. The program's second, refined self-consistent run was left out.", "structure_found_by": "Learned potentials only proposed the structures. 4 independent searches, and one more from their best, made 9,272 trials on the learned NEP89 and PET-MAD-XS, many with annealing, that varied the grains' slide and the boundary's number of atoms, and exchanged unlike atoms, at the crystal's own composition. The learned PET-MAD ranked the best, and another learned potential annealed the lowest again. r²SCAN relaxed 20 candidates, and this is the lowest that ended soundly, as the relaxation's mesh ranked them. No larger repeat was tried, and the search kept the boundary to a layer about 10 Å thick.", "tests": "These tests began from our usual meshes, which have a single layer of k-points along the normal. We tested one randomly drawn high-angle boundary in each of nine conductors, in r²SCAN. Grains about 1.7 times as thick changed the energy by at most 3%. Outside MoSi2, they changed the resistance by 4% in Cu and by under 2% in the rest. In six, 18 Å of each crystal in place of 11, and a finer sum over k-points, each changed the resistance by under 1%. MoSi2's changed by 7% with a longer slab and by 2% with a finer sum. Searches twice as long, from other seeds, changed the energy by at most 1.9% for eight boundaries in elemental metals and eight in compounds, but two of their resistances by 5 and 9%. For one boundary each in CoAl, RhAl, IrAl, NiSi and NiSi2, 22 Å of each crystal in place of 15 changed the resistance by at most 0.4%, though a crystal's potential had strayed by up to 0.5 eV. On 15 ordered grain boundaries in 11 conductors, 25 Å of each crystal in the slab changed the resistance by at most 0.5%. As a second code, SIESTA with TBtrans repeated 21 of our smaller general boundaries and faults in PBEsol, on the same structures and by the same formula. Of those, 9 had guests, and all were drawn at random. Our DFT code's whole resistance differed from SIESTA's by a median 0.9%, and by at most 19%.", "lab_check": "We found no usable measurement of the resistance of a boundary or fault in such a compound. On elemental metals' clean boundaries this method missed its lab check, as in earlier studies, since real polycrystals resisted up to several times as much. These energies haven't been compared with measurements.", "geometry": {"chosen": "At random, from the boundaries with unlike planes on the two sides that fit a small periodic cell, are turned by over 15° and lie over 10° from a symmetric one, leaving out those near Σ3 to Σ11. It stands for a general boundary, but isn't a draw from a real film's.", "lower grain": {"plane": "(3 -4 0)", "along_x": "[0 0 -1]"}, "upper grain": {"plane": "(2 -11 10)", "along_x": "[-1 -2 -2]"}, "disorientation_deg": 52.2, "that_smallest_equivalent_rotation's_axis_from_the_boundary's_normal_deg": 90, "sigma": 75, "largest_strain_of_either_grain_in_the_plane_percent": 0.0, "r²SCAN_lattice_constants_A": [4.087, 4.087, 4.087]}, "energy_J_m2": {"r²SCAN": 1.17, "PBEsol": 1.14, "RPBE": 0.97}, "resistance": {"r²SCAN": {"specific_resistance_fOhm_m2": 1.95, "conductance_per_fOhm_m2": 0.2704, "perfect_crystal's_ballistic_conductance_per_fOhm_m2": {"lower grain": 0.574, "upper grain": 0.571}, "percent_of_channels_reflected": {"lower grain": 52.9, "upper grain": 52.7}, "percent_that_must_reflect_for_want_of_a_channel_at_the_same_wavevector_of_this_cell": {"lower grain": 5.0, "upper grain": 5.0}, "change_in_the_resistance_on_every_other_k_point_percent": 0.9}, "PBEsol": {"specific_resistance_fOhm_m2": 1.92, "conductance_per_fOhm_m2": 0.2732, "perfect_crystal's_ballistic_conductance_per_fOhm_m2": {"lower grain": 0.576, "upper grain": 0.573}, "percent_of_channels_reflected": {"lower grain": 52.6, "upper grain": 52.3}, "percent_that_must_reflect_for_want_of_a_channel_at_the_same_wavevector_of_this_cell": {"lower grain": 5.0, "upper grain": 5.0}, "change_in_the_resistance_on_every_other_k_point_percent": 1.2}, "LAK": {"specific_resistance_fOhm_m2": 1.98, "conductance_per_fOhm_m2": 0.2683, "perfect_crystal's_ballistic_conductance_per_fOhm_m2": {"lower grain": 0.572, "upper grain": 0.571}, "percent_of_channels_reflected": {"lower grain": 53.1, "upper grain": 53.0}, "percent_that_must_reflect_for_want_of_a_channel_at_the_same_wavevector_of_this_cell": {"lower grain": 5.0, "upper grain": 5.0}, "change_in_the_resistance_on_every_other_k_point_percent": 0.6}}, "its_range_across_methods_as_percent_of_their_mean": 2.9, "resistivity_that_one_such_boundary_across_a_line_every_10_nm_would_add_uOhm_cm": {"r²SCAN": 19.5, "PBEsol": 19.2, "LAK": 19.8}, "resistance_over_that_of_a_wall_that_scatters_every_electron_at_random": {"r²SCAN": 1.1, "PBEsol": 1.1, "LAK": 1.1}, "copper_by_the_same_methods": {"of": "the same boundary", "specific_resistance_fOhm_m2": {"r²SCAN": 0.196, "PBEsol": 0.195, "LAK": 0.202}, "this_one's_over_that": {"r²SCAN": 9.9, "PBEsol": 9.8, "LAK": 9.8}}, "another_form_of_this_boundary": {"about": "In r²SCAN, the next form, as the relaxation's mesh ranked them.", "energy_J_m2": 1.18, "specific_resistance_fOhm_m2": 1.98}, "the_boundary": {"about": "In r²SCAN, against the perfect crystal with as many atoms. An atom is disturbed if its dozen or so nearest neighbours lie, as a root mean square, over 0.29 Å from their places on either side, where one of the wrong element counts as missing.", "repeat's_area_A2": 250.5, "excess_volume_A3_per_A2": 0.44, "disturbed_atoms_per_nm2": 31.1, "thickness_of_their_layer_A": 7.9, "change_in_pairs_within_3.49_A_per_nm2": {"Al–Al": -7.2, "Al–Sc": -8.4, "Sc–Sc": 2.0}, "shortest_distances_A": {"Al–Al": {"here": 2.51, "in_the_bulk": 2.89}, "Al–Sc": {"here": 2.67, "in_the_bulk": 2.89}, "Sc–Sc": {"here": 3.15, "in_the_bulk": 4.09}}, "roomiest_hole's_distance_to_its_atoms_A": {"here": 2.35, "in_the_bulk": 2.04}}, "structure": {"repeat_in_the_plane_A": [[12.2598, 0.0, 0.0], [-4.0866, 20.433, 0.0]], "lower_crystal": {"fills_the_heights_below_A": -0.204, "vectors_A": [[-4.0866, 0.0, 0.0], [0.0, -20.433, 0.0], [0.0, -5.7212, 0.8173]], "atoms_A": [["Sc", 8.173, 8.991, 1.635], ["Al", 6.13, 10.217, 0.0], ["Al", 6.13, 10.625, 2.861], ["Al", 8.173, 11.851, 1.226]]}, "atoms_between_A": [["Al", 6.133, 10.22, -0.006], ["Sc", 4.079, -0.005, -0.003], ["Al", -2.043, 10.216, 0.0], ["Sc", 0.0, 0.0, 0.0], ["Sc", 8.18, 0.005, 0.003], ["Al", 2.041, 10.213, 0.006], ["Al", 6.144, 7.35, 0.371], ["Al", 10.231, 7.351, 0.381], ["Al", 2.052, 7.341, 0.405], ["Al", 8.155, 17.577, 0.421], ["Al", 4.069, 17.577, 0.422], ["Al", -0.004, 17.575, 0.426], ["Al", 6.14, 4.496, 0.798], ["Al", 10.23, 4.493, 0.809], ["Al", 2.059, 4.49, 0.809], ["Sc", 4.071, 14.713, 0.836], ["Sc", 8.162, 14.72, 0.844], ["Sc", -0.014, 14.718, 0.854], ["Al", 8.176, 11.857, 1.225], ["Al", 2.044, 1.631, 1.225], ["Al", 6.132, 1.629, 1.228], ["Al", 10.217, 1.637, 1.23], ["Al", 4.084, 11.847, 1.235], ["Al", 0.007, 11.851, 1.258], ["Sc", 8.193, 8.991, 1.605], ["Sc", 4.093, 8.978, 1.621], ["Sc", 0.017, 8.983, 1.643], ["Al", 2.034, 19.212, 1.649], ["Al", -2.058, 19.205, 1.656], ["Al", 6.105, 19.225, 1.659], ["Al", 8.194, 6.123, 2.0], ["Al", 0.021, 6.122, 2.023], ["Al", 4.1, 6.116, 2.029], ["Al", -2.059, 16.353, 2.071], ["Al", 6.101, 16.345, 2.075], ["Al", 2.022, 16.342, 2.079], ["Sc", 8.17, 3.274, 2.448], ["Sc", 4.106, 3.263, 2.449], ["Al", 6.121, 13.482, 2.451], ["Sc", 0.012, 3.279, 2.455], ["Al", 2.03, 13.474, 2.487], ["Al", -2.035, 13.509, 2.5], ["Al", -2.006, 10.637, 2.855], ["Al", 6.14, 10.617, 2.857], ["Al", 4.078, 0.406, 2.863], ["Al", 2.049, 10.606, 2.884], ["Al", -0.022, 0.423, 2.897], ["Al", 8.153, 0.424, 2.921], ["Al", 6.158, 7.728, 3.189], ["Al", 10.246, 7.764, 3.236], ["Al", 2.066, 7.749, 3.277], ["Sc", 8.117, 17.988, 3.277], ["Sc", 4.045, 17.977, 3.289], ["Sc", -0.003, 17.982, 3.314], ["Al", 6.145, 4.917, 3.661], ["Al", 2.087, 4.894, 3.694], ["Al", 4.054, 15.101, 3.694], ["Al", 10.233, 4.895, 3.696], ["Al", 8.145, 15.132, 3.719], ["Al", -0.012, 15.107, 3.743], ["Sc", 8.198, 12.271, 4.071], ["Sc", 4.074, 12.234, 4.083], ["Al", 2.032, 2.047, 4.096], ["Al", 10.205, 2.049, 4.099], ["Al", 6.125, 2.061, 4.126], ["Sc", 0.037, 12.248, 4.159], ["Al", 8.25, 9.421, 4.451], ["Al", 4.104, 9.365, 4.462], ["Al", -2.089, 19.601, 4.53], ["Al", 6.042, 19.668, 4.554], ["Al", 2.04, 19.63, 4.56], ["Al", 0.038, 9.384, 4.563], ["Sc", 8.217, 6.564, 4.836], ["Sc", 0.033, 6.529, 4.865], ["Al", -2.091, 16.716, 4.899], ["Sc", 4.123, 6.553, 4.9], ["Al", 6.026, 16.773, 4.947], ["Al", 2.02, 16.722, 4.971], ["Al", 6.092, 13.895, 5.294], ["Al", 8.197, 3.771, 5.299], ["Al", 0.043, 3.725, 5.325], ["Al", 2.035, 13.839, 5.362], ["Al", 4.147, 3.736, 5.379], ["Al", -2.016, 13.912, 5.425], ["Sc", 4.083, 0.802, 5.675], ["Al", 6.123, 11.085, 5.7], ["Al", -1.988, 11.032, 5.701], ["Al", 2.103, 10.898, 5.817], ["Sc", -0.045, 0.841, 5.862], ["Al", 6.275, 8.204, 5.866], ["Sc", 8.069, 0.959, 5.935], ["Al", 10.223, 8.187, 6.078], ["Al", 8.047, 18.431, 6.078], ["Al", 3.976, 18.386, 6.185], ["Al", 0.005, 18.324, 6.206], ["Al", 2.076, 8.104, 6.277], ["Sc", 4.001, 15.387, 6.544], ["Al", 6.254, 5.301, 6.62], ["Sc", 7.974, 15.654, 6.62], ["Sc", 0.05, 15.516, 6.667], ["Al", 2.144, 5.303, 6.673], ["Al", 10.112, 5.426, 6.702], ["Al", 10.312, 2.691, 6.733], ["Al", 8.221, 12.817, 6.837], ["Al", 2.116, 2.559, 6.841], ["Al", 4.051, 12.497, 7.012], ["Al", 0.293, 12.665, 7.208], ["Sc", 4.379, 9.447, 7.272], ["Sc", 8.133, 9.957, 7.291], ["Al", 5.788, 2.532, 7.295], ["Al", -2.067, 19.914, 7.296], ["Al", 5.899, 19.975, 7.41], ["Al", 1.937, 19.839, 7.459], ["Sc", -0.062, 9.766, 7.534], ["Al", -2.137, 17.216, 7.546], ["Al", 0.0, 6.938, 7.581], ["Al", 2.178, 17.067, 7.983], ["Al", 8.172, 3.39, 7.995], ["Al", 4.154, 6.555, 8.033], ["Al", 5.474, 17.285, 8.098], ["Al", 6.103, 13.935, 8.114], ["Al", -1.888, 11.8, 8.285], ["Sc", 0.038, 4.17, 8.305], ["Al", -2.196, 14.458, 8.334], ["Al", 6.801, 7.459, 8.354], ["Al", 3.944, 0.96, 8.454], ["Al", 9.675, 8.149, 8.704], ["Al", 2.501, 10.734, 8.741], ["Sc", 7.934, 18.689, 8.826], ["Al", 0.912, 1.418, 8.853], ["Al", 1.7, 14.328, 8.925], ["Al", 7.631, 0.89, 8.952], ["Al", 5.524, 11.323, 9.0], ["Sc", -0.157, 18.43, 9.172], ["Sc", 3.286, 3.763, 9.256], ["Sc", 10.31, 1.759, 9.312], ["Al", 6.073, 4.763, 9.335], ["Al", 8.028, 12.147, 9.361], ["Al", 4.169, 15.134, 9.502], ["Sc", 8.841, 5.61, 9.659], ["Sc", 1.954, 7.698, 9.697], ["Al", 6.98, 15.906, 9.725], ["Al", -0.762, 6.621, 9.956], ["Al", 4.671, 8.646, 9.989], ["Al", -2.719, 16.751, 10.031], ["Al", 2.667, 18.858, 10.034], ["Al", 5.459, 19.635, 10.174], ["Sc", 7.403, 9.492, 10.32], ["Al", 10.123, 10.346, 10.347], ["Sc", 0.5, 11.618, 10.368], ["Al", 5.488, 2.13, 10.47], ["Al", 3.353, 12.574, 10.537], ["Al", 2.844, 1.147, 10.721], ["Al", 8.193, 3.089, 10.776], ["Al", 12.088, 0.15, 10.797], ["Al", 8.884, 14.249, 10.904], ["Sc", -0.614, 15.203, 10.933], ["Sc", 6.108, 13.404, 10.951], ["Al", 10.869, 4.054, 10.959], ["Al", 2.049, 16.316, 10.976], ["Al", 1.357, 5.052, 10.989], ["Al", 4.006, 6.012, 11.009], ["Al", 6.752, 6.91, 11.235], ["Sc", 4.809, 17.191, 11.366], ["Al", 9.476, 7.832, 11.471], ["Al", -0.048, 8.885, 11.477], ["Al", 7.521, 18.045, 11.558], ["Al", 2.615, 9.879, 11.601], ["Al", 0.71, 19.966, 11.634], ["Sc", -2.08, 19.044, 11.742], ["Al", 5.359, 10.799, 11.846], ["Sc", 7.524, 0.543, 11.868], ["Al", 8.119, 11.688, 12.081], ["Sc", 0.698, 2.451, 12.099], ["Al", 10.195, 1.52, 12.122], ["Al", -1.406, 12.689, 12.147], ["Al", 3.394, 3.435, 12.201], ["Al", 1.334, 13.66, 12.218], ["Sc", 6.098, 4.356, 12.309], ["Al", 4.052, 14.647, 12.407], ["Al", 8.827, 5.275, 12.533], ["Al", 6.824, 15.545, 12.612], ["Al", 0.039, 17.453, 12.694], ["Al", 2.004, 7.233, 12.712], ["Sc", -0.71, 6.28, 12.728], ["Al", -2.666, 16.458, 12.769], ["Sc", 4.71, 8.188, 12.853], ["Al", 2.732, 18.403, 12.949], ["Al", 7.43, 9.108, 13.114], ["Al", 5.468, 19.353, 13.124], ["Sc", 10.172, 10.066, 13.211], ["Al", 0.634, 11.063, 13.303], ["Al", -4.071, 20.31, 13.411], ["Al", 5.411, 1.759, 13.433], ["Al", 2.722, 0.813, 13.447], ["Sc", 3.355, 12.031, 13.461], ["Al", 8.131, 2.727, 13.654], ["Al", 6.093, 12.947, 13.69], ["Al", 10.888, 3.668, 13.793], ["Sc", 8.838, 13.886, 13.806], ["Al", 1.358, 4.639, 13.869], ["Al", -0.679, 14.857, 13.89], ["Al", 4.052, 5.599, 13.967], ["Sc", 2.026, 15.834, 14.015], ["Al", 6.769, 6.533, 14.135], ["Al", 4.757, 16.778, 14.215], ["Al", 9.498, 7.485, 14.328], ["Sc", 7.501, 17.701, 14.389], ["Al", -0.026, 8.461, 14.417], ["Al", 2.667, 9.411, 14.505], ["Al", -2.026, 18.648, 14.528], ["Sc", 0.682, 19.61, 14.593], ["Al", 5.401, 10.352, 14.7], ["Al", 7.474, 0.143, 14.741], ["Al", 8.146, 11.296, 14.89], ["Sc", 10.19, 1.1, 14.949], ["Al", -1.385, 12.267, 14.993], ["Al", 0.67, 2.066, 15.037], ["Al", 1.321, 13.23, 15.096], ["Sc", 3.396, 3.013, 15.114], ["Al", 6.104, 3.959, 15.247], ["Al", 4.053, 14.189, 15.27], ["Sc", 8.829, 4.9, 15.416], ["Al", 6.8, 15.121, 15.451], ["Al", -0.707, 5.86, 15.561], ["Al", -2.724, 16.067, 15.593], ["Sc", 2.012, 6.813, 15.64], ["Al", -0.004, 17.035, 15.689], ["Al", 4.73, 7.765, 15.756], ["Al", 2.718, 17.994, 15.827], ["Sc", 7.454, 8.705, 15.956], ["Al", 5.438, 18.939, 15.999], ["Al", 10.182, 9.671, 16.088], ["Al", 8.165, 19.892, 16.18], ["Sc", 0.641, 10.635, 16.194], ["Al", 2.722, 0.42, 16.271], ["Al", 3.365, 11.594, 16.321], ["Al", 5.442, 1.38, 16.357], ["Sc", 6.098, 12.531, 16.499], ["Al", 8.156, 2.333, 16.536], ["Al", 8.839, 13.476, 16.663], ["Al", 10.879, 3.275, 16.687], ["Al", 1.342, 4.228, 16.782], ["Sc", -0.702, 14.445, 16.782]], "upper_crystal": {"fills_the_heights_above_A": 16.85, "vectors_A": [[-12.2598, 0.0, 0.0], [4.0866, -20.433, 0.0], [5.4488, 1.9071, 0.2724]], "atoms_A": [["Sc", 3.385, 3.002, 15.148], ["Al", 0.66, 2.049, 15.011], ["Al", 1.342, 4.228, 16.782], ["Al", 1.342, 4.637, 13.922]]}}, "run_times": ["r²SCAN relaxation of the bulk, in our DFT code (4 atoms): 6 s on 16 vCPUs (AMD EPYC).", "search for the boundary's low forms, on the learned potentials NEP89, PET-MAD-XS and PET-MAD, 5 runs: 10,875 to 11,111 s each on 32 vCPUs (AMD EPYC, Intel Xeon).", "anneals by molecular dynamics, and relaxations with a learned potential, and not DFT, 3 runs (432 to 480 atoms): 551 to 1,072 s each on one shared H100.", "r²SCAN relaxation of a form of the boundary, in our DFT code, 20 runs (432 to 480 atoms): 17 to 31 s each on one H100.", "r²SCAN single points of the grains' perfect crystals, in our DFT code, 2 runs (4 atoms): 7 to 12 s each on one H100.", "r²SCAN single point of the bicrystal, in our DFT code, 2 runs (480 atoms): 83 to 85 s each on one H100.", "PBEsol relaxation of the bulk, in our DFT code (4 atoms): 6 s on 16 vCPUs (AMD EPYC).", "PBEsol single point of the bicrystal, in our DFT code (480 atoms): 44 s on one H100.", "PBEsol single points of the grains' perfect crystals, in our DFT code (4 atoms): 15 s on one H100.", "RPBE relaxation of the bulk, in our DFT code (4 atoms): 6 s on 16 vCPUs (AMD EPYC).", "RPBE single point of the bicrystal, in our DFT code (480 atoms): 51 s on one H100.", "RPBE single points of the grains' perfect crystals, in our DFT code (4 atoms): 12 s on one H100.", "r²SCAN transmission in our DFT code, 2 runs (686 atoms): 568 to 649 s each on one H100.", "PBEsol transmission in our DFT code (686 atoms): 463 s on one H100.", "LAK transmission in our DFT code (686 atoms): 1,874 s on one H100."]}